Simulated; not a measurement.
{"formula": "RbSrMnCl5", "space_group": "C2/c", "property": "band gap", "method": {"name": "HSE06, without phonons or spin–orbit coupling", "program": "dft"}, "notes": ["Excitations within a partly filled d shell can absorb light far below this gap.", "The remaining notes are on the crystal's structure and ground state.", "r²SCAN+U+rVV10 can choose the wrong magnetic order, or give one to a crystal that really has none."], "caution": "The crystal's structure or ground state is in some doubt; see the notes after the results.", "structure": {"cell": {"a": 9.021, "b": 12.48, "c": 9.872, "beta": 111.81}, "sites": [["Rb", "4e", 0, 0.3525, 0.25], ["Sr", "4a", 0, 0, 0], ["Mn", "4e", 0, 0.6829, 0.25], ["Cl", "4e", 0, 0.1004, 0.25], ["Cl", "8f", 0.1241, 0.2077, 0.6267], ["Cl", "8f", 0.1709, 0.4294, 0.9399]], "relaxed_in": "r²SCAN+U+rVV10 (U = 1.7 eV on Mn)", "starting_structure": "a calculated one from the Alexandria database"}, "values": {"band_gap_eV": 5.57, "gap_type": "direct", "valence_top_at": "Γ", "conduction_bottom_at": "Γ", "least_direct_gap_eV": 5.57, "sizes_of_the_largest_moments_within_atomic_spheres_μB": {"Mn": 4.36}}, "ground_state": {"method": "r²SCAN+U+rVV10", "program": "dft", "energy_above_hull_meV_per_atom": 90, "band_gap_eV": 4.74, "magnetic_order": "ferromagnetic", "kind_of_order_is_decided_in_this_method": false}, "notes_on_the_results": {"notes": ["Both edges belong to the majority spin.", "The remaining notes are on the crystal's structure and ground state.", "The magnetic order is undecided, since the lowest states are too close to rank with confidence.", "The gap depends on the order: in r²SCAN+U+rVV10 and on the same k-points, another state, with opposed spins and no net moment, has a gap that is 0.26 eV wider."], "on_the_method": {"known_error": "We have no test on such salts of divalent manganese, and in our tests on ten ionic halides without moments, to which it gave 4 to 6 eV, HSE06 was 1.1 to 2.6 eV narrower than the measured band gap."}}, "run_times": {"this_property": ["HSE06 single point with band energies (16 atoms, 12 k-points, bands at 4 k-points, spin-polarised): 38 s on 16 vCPUs (Intel Xeon)."]}}